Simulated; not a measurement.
{"formula": "Na3Tl3SrI8", "space_group": "R-3m", "property": "relaxed structure and formation energy", "method": {"name": "r²SCAN+rVV10", "program": "our DFT code"}, "notes": ["A learned potential took the relaxation's first steps, and DFT finished it. No distortion of lower symmetry was looked for, except any that an order of spins or orbitals brings, so the crystal may be unstable against one.", "The values with spin–orbit coupling rest on a further run, with no atom moved. All the others leave it out. In our tests on six compounds, our DFT code and VASP differed by 0.01 eV per atom on average in the coupling's effect on the formation energy.", "The hull is built from a list of measured and predicted phases of these elements, in the same method. Most of those were relaxed by a learned potential and then loosely by DFT, which in a few left the potential's cell as it was.", "Without spin–orbit coupling, which lowers free atoms of Tl, Pb, Bi and Po, the cohesive energy is too high.", "A label such as I1 counts that element's sites, in the structure's order.", "The formation energy is relative to bcc Na, hcp Tl, fcc Sr (ferromagnetic in r²SCAN+rVV10, unlike the real metal; the moments lower that metal by about 8 meV per Sr atom) and solid I₂.", "Our list of phases has no other structure of this formula, so none was compared.", "Without spin–orbit coupling, the gap in r²SCAN+rVV10 of a halide of Tl or Pb is typically about 10% too narrow.", "With spin–orbit coupling a gap in r²SCAN+rVV10 is usually too narrow, so it needn't be nearer the real one than the gap without."], "structure": {"cell": {"a": 9.256, "c": 24.074}, "sites": [["Na", "9d", 0.5, 0, 0.5], ["Tl", "9e", 0.5, 0, 0], ["Sr", "3b", 0, 0, 0.5], ["I", "6c", 0, 0, 0.2407], ["I", "18h", 0.1634, 0.8366, 0.0907]], "relaxed_in": "r²SCAN+rVV10", "before_relaxation": {"source": "a calculated one from the Alexandria database", "space_group": "R-3m", "cell": {"a": 9.492, "c": 24.446}, "sites": [["Na", "9d", 0.5, 0, 0.5], ["Tl", "9e", 0.5, 0, 0], ["Sr", "3b", 0, 0, 0.5], ["I", "6c", 0, 0, 0.2409], ["I", "18h", 0.1663, 0.8337, 0.0917]]}}, "values": {"formation_energy_eV_per_atom": -1.248, "energy_above_hull_meV_per_atom": 23, "cohesive_energy_eV_per_atom": 2.85, "band_gap_eV": 3.0, "gap_is_direct": false, "least_direct_gap_eV": 3.45, "density_g_per_cm3": 4.98, "volume_Å3_per_atom": 39.69, "magnetic_order": "none", "formation_energy_with_spin_orbit_eV_per_atom": -1.204, "band_gap_with_spin_orbit_eV": 2.72, "least_direct_gap_with_spin_orbit_eV": 3.08, "dimensions_of_bonding": 3, "is_polar": false, "nearest_neighbours_Å": {"Na–I": 3.21, "Sr–I": 3.28, "Tl–I": 3.47}, "neighbours": {"Na": "6 I (2 at 3.21 and 4 at 3.22 Å) [NaI₆ octahedron]", "Tl": "6 I (4 at 3.47 and 2 at 3.48 Å) [TlI₆ octahedron, angles 83 to 97°]", "Sr": "6 I at 3.28 Å [SrI₆ octahedron]", "I1": "3 Na at 3.21 Å and 3 Tl at 3.48 Å", "I2": "2 Na at 3.22 Å, 1 Sr at 3.28 Å and 2 Tl at 3.47 Å"}, "lowest_mixture_of_other_formulas": [{"formula": "NaI", "space_group": "Fm-3m", "share_of_atoms": 0.4, "formation_energy_eV_per_atom": -1.472, "structure_is_from": "the Materials Project"}, {"formula": "TlI", "space_group": "Cmcm", "share_of_atoms": 0.333, "formation_energy_eV_per_atom": -0.724, "structure_is_from": "the Materials Project"}, {"formula": "TlSr2I5", "space_group": "P2_1/c", "share_of_atoms": 0.267, "formation_energy_eV_per_atom": -1.652, "structure_is_from": "the Materials Project"}], "energy_above_that_mixture_meV_per_atom": 23}, "notes_on_the_results": {"notes": ["Through its 6 I, Na shares edges with 4 Na, 4 Tl and 2 Sr, and corners with 6 Tl. Through its 6 I, Tl shares edges with 4 Na, 4 Tl and 2 Sr, and corners with 6 Na. Through its 6 I, Sr shares edges with 6 Na and 6 Tl.", "No moments survive from a start with parallel spins.", "The band gap is indirect, from the zone-boundary point k = (0, 0, 1.5) to Γ. The least direct gap lies at the zone-boundary point k = (0, 0, 1.5). Here k is in the reciprocal axes of the conventional cell."], "on_the_method": {"known_error": "On compounds with a large volume per atom in our tests, it missed measured formation enthalpies by 0.06 eV per atom and volumes by 1.7% on average. Its competing phases and elements may have used any of our builds. Put on one zero, their energies agreed within 0.13 meV per atom in nine of ten, but about one magnetic run in fifty ended in another state."}}, "run_times": {"relaxation_and_ground_state": ["The learned potential PET-MAD, first guess at the structure, which DFT may not use (15 atoms): 14 s on 4 vCPUs (AMD EPYC).", "Our DFT code, r²SCAN+rVV10 single point, 2 runs (15 atoms, 16 k-points): 7 s and 18 s (spin-polarised) on 4 vCPUs (Intel Xeon).", "Our DFT code, r²SCAN+rVV10 relaxation, 2 runs (15 atoms): 10 s (4×4×4 k-mesh, 2 steps) and 12 s (16 k-points, 7 steps) on 16 vCPUs (Intel Xeon).", "Our DFT code, r²SCAN+rVV10 single point with band energies, 2 runs (15 atoms, 16 k-points): 14 s (bands at 17 k-points) and 15 s (bands at 26 k-points) on 16 vCPUs (Intel Xeon).", "Our DFT code, r²SCAN+rVV10+SOC single point with band energies, 2 runs (15 atoms, 16 k-points): 19 s (with a search for the band edges over many further k-points) and 30 s (bands at 9 k-points) on 16 vCPUs (Intel Xeon).", "Together these used 29 vCPU-minutes."]}}